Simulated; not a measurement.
{"formula": "Mn2AsO6", "space_group": "P4_2/mnm", "property": "orbital make-up of the electronic states", "method": {"name": "r²SCAN+U (U = 1.7 eV on Mn), with Löwdin's projections of the states", "program": "our DFT code", "known_error": "In our tests on eleven compounds of Cr to Ni, VASP's U, which acts on other orbitals than our DFT code's, gave the d states 1 to 9 points more of the valence edge, in one made the lowest empty state another band's, and moved the d states' centre up by up to 0.4 eV and the anion's p down by up to 0.6 in the five where those were compared, while another choice of orbitals often changes a share by 10 to 60% of itself."}, "notes": ["Our DFT code projects the states on free atoms' orbitals, made orthogonal by Löwdin's method, and our own script averages over energy, so counts and shares are approximate.", "A shell's centre is the mean energy of the middle 80% of its filled states, over all its element's atoms, and its marks are the means around their 10% and 90% points. Its count includes its share of the bonds, so a formally empty shell has one too.", "What a shell has below the lowest energy that is counted, as in the 2s bands of N, O and F, is left out, so its count can be short.", "Energies are from the Fermi level, and states are counted down to −12 eV, or −17 for As 4s. A shell may have gaps between its marks, so its centre is a mean and needn't be a level. Weight in a distant band can pull a mark far out, and the centre too.", "The U lowers the filled states of the shell that it acts on and raises the empty ones, so these figures depend on its size.", "Densities of states are of both spins, and are converged to about 5%, except beside narrow peaks and in dips. Those at the Fermi level are averaged over about 0.1 eV, so beside a steep edge they take in its tail.", "The rest of the states lies in shells that aren't named, such as most elements' outer s, or in no orbital, as between the atoms. Most metals' empty p shells aren't projected on, so their neighbours' counts and shares take in part of that weight.", "The remaining notes are on the crystal's structure and ground state.", "Another structure of this formula, one from Alexandria in space group P321, lies 9 meV per atom below the crystal.", "r²SCAN+U can choose the wrong magnetic order, or give one to a crystal that really has none."], "caution": "The crystal's structure or ground state is in some doubt; see the notes after the results.", "values": {"filled_shells": {"Mn 3d": {"electrons_per_atom": 4.8, "centre_eV": -4.96, "lower_mark_eV": -7.3, "upper_mark_eV": -2.0}, "As 4s": {"electrons_per_atom": 0.7, "centre_eV": -11.22, "lower_mark_eV": -11.6, "upper_mark_eV": -7.6}, "As 4p": {"electrons_per_atom": 1.1, "centre_eV": -7.35, "lower_mark_eV": -8.5, "upper_mark_eV": -4.7}, "O 2p": {"electrons_per_atom": 5.0, "centre_eV": -4.56, "lower_mark_eV": -7.9, "upper_mark_eV": -2.1}}, "states_at_the_fermi_level_per_eV_per_atom": 0.15, "mean_states_per_eV_per_atom_in_ranges_from_the_fermi_level": {"−1.5 to 0 eV": 0.11, "−0.3 to 0 eV": 0.13, "0 to 0.3 eV": 0.21, "0 to 1.5 eV": 0.24}, "shares_at_the_fermi_level_percent": {"Mn 3d": 53, "O 2p": 37, "As 4p": 1, "As 4s": 1, "the rest": 8}, "states_at_the_fermi_level_per_eV_per_atom_of_its_element": {"Mn 3d": 0.36, "As 4s": 0.009, "As 4p": 0.02, "O 2p": 0.083}}, "structure": {"cell": {"a": 4.476, "c": 8.671}, "sites": [["Mn", "4e", 0, 0, 0.3338], ["As", "2a", 0, 0, 0], ["O", "4f", 0.2974, 0.2974, 0], ["O", "8j", 0.3121, 0.3121, 0.3398]], "relaxed_in": "r²SCAN+U (U = 1.7 eV on Mn)", "starting_structure": "a calculated one from the Alexandria database"}, "ground_state": {"method": "r²SCAN+U", "program": "our DFT code", "energy_above_hull_meV_per_atom": 26, "magnetic_order": "ferromagnetic"}, "notes_on_the_results": {"notes": ["Within 1.5 eV of the Fermi level the density of states, per eV and atom and averaged over about 0.1 eV, is highest (0.43) at +1.40 eV. Within 1.5 eV of the Fermi level it is lowest (0.006) at −1.15 eV.", "The remaining notes are on the crystal's structure and ground state.", "The electrons with a U may settle in several states, and this is the lowest that a search found in this cell.", "The crystal comes out as a metal with its U, which suits insulators: a U favours moments, and an order of charges or orbitals that would open a gap can be missed."]}, "run_times": {"this_property": ["Our DFT code, r²SCAN+U single point with density of states (18 atoms, 256 k-points, 1,800-point k-mesh for the density of states, spin-polarised): 34 s on 16 vCPUs (AMD EPYC)."]}}